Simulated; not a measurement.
{"material": "Hf0.5Zr0.5O2 with Ca on 3.12% of the cation sites and compensating vacancies on 1.56% of the O sites, as a (111) film at -1% biaxial strain", "wanted": "its permittivity, stiffness and piezoelectric constants", "series": ["Hf0.5Zr0.5O2 with 1 X on cation sites and 1 anion vacancy, in a cell of 32 formula units, as a (111) film at -1% strain: the element X changes", "Hf0.5Zr0.5O2 with 1 Ca on cation sites and 1 anion vacancy, in a cell of 32 formula units, as a (111) film: the strain changes", "Fluorite oxides with 1 Ca on cation sites and 1 anion vacancy, in a cell of 32 formula units, as a (111) film at -1% strain: the host changes"], "method": "Plane-wave PAW DFT in our DFT code, at 0 K, in a neutral periodic cell of 32 formula units, Zr16Hf15CaO63, with a smooth cutoff centred at 570 eV (510 in HSE06). Structures were searched with the learned potential PET-MAD, and relaxed on the forces of r²SCAN+rVV10. The cations are in one fixed quasi-random arrangement. Vacancies and guest anions are on the lowest sites that a search of each stress-free phase found. The search for the tetragonal phase leans against forms in which Hf and Zr lose their eighth bond, so such a form can lie lower. The film is a bulk cell with no surfaces, whose plane is held at this strain from the same composition's stress-free polar phase (positive is tensile). It can stretch and shear out of that plane. The other phases are clamped to that plane, each in the lowest of the orientations that fit it best. One that wasn't found may last in an orientation that fits less well. Values in r²SCAN, PBEsol and LDA are each relaxed again in that functional, on its own lattice. Gaps are between the last filled and the first empty level on four k-points that include Γ, after a search for lower electronic states, and HSE06's are on the r²SCAN+rVV10 structures. Optical permittivities and Born charges are by perturbation theory, on k-points that our DFT code refines. The ions' harmonic response, the stiffness and the Berry phases are by finite differences on the k-point (¼, ¼, ¼).", "definitions": "Permittivities are relative and at fixed strain, stiffnesses are at fixed field, and piezoelectric constants are the proper ones. All are those of one domain, with no part from moving walls, hopping defects or a change of phase. Axes 1, 2 and 3 are x, y and z, which lie along or near each cell's a, b and c. In the polar phase a is the long axis, and c points along the polarisation as counted from the fluorite structure. The tetragonal phase has a cell like the fluorite's, and its fourfold axis is that of its largest shift, which is usually a. d33f is along the normal of the film, with the plane across it clamped. A mean is a third of the trace. Stiffnesses are the slopes of the stress in the strained state, and C13 is that of σ3. The effective polar frequency is that at which one vibration with all the Born charges' strength would give the ions' part of the permittivity. The shifts are means along axis 3, for a field or a strain along it, and linearity is tested only there. Coordinations are Hoppe's effective ones.", "known_errors": ["Mean errors of r²SCAN+rVV10 against measurements at room temperature, with marks that were set beforehand: monoclinic and polar fluorites' static permittivity, 17% on 4 values (mark 25%); bulk yttria-stabilised zirconia's static permittivity, 21% on 4 values (mark 20%) and 44% on 1 change with doping, which misses; doped tetragonal and cubic films' static permittivity, 41% on 6 values (mark 25%), which misses; yttria-stabilised zirconia's optical permittivity, 9% on 1 value (mark 10%).", "For HfO2 and its alloys alone, the sizes were off by these amounts: static permittivity −31 to +145% (8 values).", "For ZrO2 and its alloys alone, the sizes were off by these amounts: static permittivity −11 to +27% (6 values); optical permittivity +9% (1 value).", "Laboratories differ by up to about half on these permittivities. Stiffnesses, piezoelectric constants, strained films and uncompensated vacancies weren't checked against measurements.", "Against denser k-meshes, in one or two doped cells, the semilocal permittivities, stiffnesses and e33 moved by 0.2% at most, and the shears' e by under 2%, but the one k-point splits tetragonal HfO2's two equal principal values by up to 6%.", "In 16 polar cells VASP, along our DFT code's patterns of shifts, differed on average by 2.9% in the ions' part of ε33, 3.7% in e33 and 0.6% in C33.", "In 3 doped hafnias, the standard deviation between two or three quasi-random arrangements was 0 to 2% in the monoclinic phase's mean static permittivity, 1 to 5% in the polar one's, 18 to 39% in the tetragonal one's and 7 to 43% in e33.", "In 5 doped zirconias, the standard deviation between two or three quasi-random arrangements was 0 to 1% in the monoclinic phase's mean static permittivity, 1 to 10% in the polar one's, 2 to 7% in the tetragonal one's and 3 to 32% in e33."], "doubts": ["Some of these results are doubtful; see the notes after them."], "phases": {"polar orthorhombic (Pca2₁)": {"mean_static_permittivity": {"r²SCAN+rVV10": 22.5, "r²SCAN": 23.1, "PBEsol": 23.7, "LDA": 22.5}, "static_permittivity_normal_to_the_film": {"r²SCAN+rVV10": 23.4, "r²SCAN": 24.2, "PBEsol": 24.8, "LDA": 23.4}, "static_permittivity_11_22_33": {"r²SCAN+rVV10": [19.5, 23.5, 24.4], "r²SCAN": [20.0, 24.4, 25.0], "PBEsol": [20.7, 25.3, 25.2], "LDA": [19.5, 23.8, 24.1]}, "mean_optical_permittivity": {"r²SCAN+rVV10": 4.84, "r²SCAN": 4.82, "PBEsol": 5.26, "LDA": 5.27}, "e33_C_per_m2": {"r²SCAN+rVV10": -1.58, "r²SCAN": -1.35, "PBEsol": -1.46, "LDA": -1.72}, "e31_C_per_m2": {"r²SCAN+rVV10": -1.1, "r²SCAN": -1.3, "PBEsol": -1.05, "LDA": -0.76}, "e32_C_per_m2": {"r²SCAN+rVV10": -1.66, "r²SCAN": -1.61, "PBEsol": -1.56, "LDA": -1.57}, "e15_C_per_m2": {"r²SCAN+rVV10": -0.14, "r²SCAN": -0.19, "PBEsol": -0.14, "LDA": -0.07}, "e24_C_per_m2": {"r²SCAN+rVV10": 0.65, "r²SCAN": 0.66, "PBEsol": 0.7, "LDA": 0.72}, "d33f_pm_per_V": {"r²SCAN+rVV10": -2.87, "r²SCAN": -3.08, "PBEsol": -2.77, "LDA": -2.44}, "C11_C22_C33_GPa": {"r²SCAN+rVV10": [402, 395, 387], "r²SCAN": [384, 396, 392], "PBEsol": [385, 381, 374], "LDA": [417, 399, 385]}, "C23_C13_C12_GPa": {"r²SCAN+rVV10": [133, 129, 163], "r²SCAN": [133, 122, 154], "PBEsol": [131, 128, 159], "LDA": [139, 145, 178]}, "C44_C55_C66_GPa": {"r²SCAN+rVV10": [90, 89, 125], "r²SCAN": [88, 84, 120], "PBEsol": [83, 83, 118], "LDA": [87, 91, 127]}, "gap_eV": {"r²SCAN+rVV10": 3.99, "r²SCAN": 4.05, "PBEsol": 3.58, "LDA": 3.55, "HSE06": 5.14}, "lattice_constants_A": {"r²SCAN+rVV10": [5.229, 5.031, 5.068], "r²SCAN": [5.244, 5.042, 5.083], "PBEsol": [5.221, 5.026, 5.061], "LDA": [5.175, 4.989, 5.019]}, "what_explains_them_in_r²SCAN+rVV10": {"angles_deg": [89.2, 89.3, 89.3], "volume_per_cation_site_A3": 33.32, "density_g_per_cm3": 8.076, "by_element": {"Ca": {"coordination": 5.9, "bond_A": 2.289, "bader_charge_e": 1.58, "mean_born_charge_e": 2.55, "shift_against_O_pm_per_MV_per_cm": 0.93, "shift_against_O_pm_per_percent_of_strain": -1.99}, "Hf": {"coordination": 6.7, "bond_A": 2.122, "bader_charge_e": 2.72, "mean_born_charge_e": 5.22, "shift_against_O_pm_per_MV_per_cm": 0.78, "shift_against_O_pm_per_percent_of_strain": -1.11}, "Zr": {"coordination": 6.7, "bond_A": 2.137, "bader_charge_e": 2.69, "mean_born_charge_e": 5.3, "shift_against_O_pm_per_MV_per_cm": 0.84, "shift_against_O_pm_per_percent_of_strain": -1.15}, "O": {"coordination": 3.4, "bond_A": 2.131, "bader_charge_e": -1.36, "mean_born_charge_e": -2.63}}, "mean_stress_in_the_plane_GPa": -3.7, "anions'_mean_polar_shift_A": 0.28, "vacancies'_and_guest_anions'_sites": [{"what": "anion vacancy", "bonded_sites": ["Ca", "Hf", "Zr"], "nearest_dopant_A": 2.0}], "effective_polar_frequency_per_cm": 311, "ions'_part_of_the_permittivity_33": {"linear": 19.6, "between fields of ±1 MV/cm": 19.7}, "with_the_ions_clamped": {"e33_C_per_m2": 0.6, "C33_GPa": 440}, "ions'_part_of_e33_C_per_m2": {"linear": -2.18, "between strains of ±0.5%": -2.18}}}, "tetragonal (P4₂/nmc)": {"orientation": "It has its fourfold axis at about 55° to the film's normal.", "mean_static_permittivity": {"r²SCAN+rVV10": 30.8, "r²SCAN": 32.4, "PBEsol": 32.5, "LDA": 30.0}, "static_permittivity_normal_to_the_film": {"r²SCAN+rVV10": 29.4, "r²SCAN": 30.0, "PBEsol": 30.5, "LDA": 29.6}, "static_permittivity's_principal_values": {"r²SCAN+rVV10": [21.5, 32.1, 38.8], "r²SCAN": [21.8, 33.1, 42.2], "PBEsol": [23.2, 32.5, 41.6], "LDA": [22.3, 30.9, 36.8]}, "mean_optical_permittivity": {"r²SCAN+rVV10": 4.86, "r²SCAN": 4.83, "PBEsol": 5.29, "LDA": 5.3}, "gap_eV": {"r²SCAN+rVV10": 4.45, "r²SCAN": 4.46, "PBEsol": 3.92, "LDA": 3.94, "HSE06": 5.59}, "lattice_constants_A": {"r²SCAN+rVV10": [5.161, 5.1, 5.09], "r²SCAN": [5.181, 5.111, 5.102], "PBEsol": [5.144, 5.097, 5.087], "LDA": [5.09, 5.059, 5.047]}, "share_of_Hf_and_Zr_with_eight_bonds_of_those_that_vacancies_allow": {"r²SCAN+rVV10": 0.41, "r²SCAN": 0.37, "PBEsol": 0.41, "LDA": 0.41}, "what_explains_them_in_r²SCAN+rVV10": {"angles_deg": [88.2, 89.8, 89.3], "volume_per_cation_site_A3": 33.47, "density_g_per_cm3": 8.038, "by_element": {"Ca": {"coordination": 6.5, "bond_A": 2.323, "bader_charge_e": 1.59, "mean_born_charge_e": 2.53, "shift_against_O_pm_per_MV_per_cm": 0.77}, "Hf": {"coordination": 6.6, "bond_A": 2.126, "bader_charge_e": 2.73, "mean_born_charge_e": 5.22, "shift_against_O_pm_per_MV_per_cm": 1.16}, "Zr": {"coordination": 6.7, "bond_A": 2.15, "bader_charge_e": 2.69, "mean_born_charge_e": 5.37, "shift_against_O_pm_per_MV_per_cm": 1.22}, "O": {"coordination": 3.4, "bond_A": 2.143, "bader_charge_e": -1.36, "mean_born_charge_e": -2.65}}, "mean_stress_in_the_plane_GPa": -0.6, "anions'_mean_tetragonal_shift_along_a_b_c_A": [0.26, 0.02, 0.0], "vacancies'_and_guest_anions'_sites": [{"what": "anion vacancy", "bonded_sites": ["Ca", "Hf", "Hf", "Zr"], "nearest_dopant_A": 2.1}], "effective_polar_frequency_per_cm": 255, "ions'_part_of_the_permittivity_33": {"linear": 29.7, "between fields of ±1 MV/cm": 29.8}}}, "monoclinic (P2₁/c)": {"orientation": "It has its long axis (when stress-free) at about 55° to the film's normal, its twofold axis at about 55° to the film's normal and the normal within its acute angle.", "mean_static_permittivity": {"r²SCAN+rVV10": 24.5, "r²SCAN": 23.7, "PBEsol": 23.8}, "static_permittivity_normal_to_the_film": {"r²SCAN+rVV10": 22.4, "r²SCAN": 21.6, "PBEsol": 22.2}, "static_permittivity's_principal_values": {"r²SCAN+rVV10": [16.5, 22.7, 34.3], "r²SCAN": [16.3, 22.8, 32.1], "PBEsol": [17.0, 22.9, 31.6]}, "mean_optical_permittivity": {"r²SCAN+rVV10": 4.67, "r²SCAN": 4.64, "PBEsol": 5.06}, "gap_eV": {"r²SCAN+rVV10": 4.25, "r²SCAN": 4.31, "PBEsol": 3.85, "HSE06": 5.39}, "lattice_constants_A": {"r²SCAN+rVV10": [5.064, 5.163, 5.366], "r²SCAN": [5.076, 5.18, 5.395], "PBEsol": [5.059, 5.163, 5.369]}, "no_value": {"LDA": "It relaxed to a structure nearer to the tetragonal phase. It ended 0.11 Å rms from the pure tetragonal phase, with 0 atoms over 0.7 Å from its sites, and 7% of the way to the antipolar phase."}, "what_explains_them_in_r²SCAN+rVV10": {"angles_deg": [84.6, 87.8, 89.7], "volume_per_cation_site_A3": 34.89, "density_g_per_cm3": 7.712, "by_element": {"Ca": {"coordination": 5.8, "bond_A": 2.281, "bader_charge_e": 1.58, "mean_born_charge_e": 2.56, "shift_against_O_pm_per_MV_per_cm": 0.51}, "Hf": {"coordination": 6.3, "bond_A": 2.11, "bader_charge_e": 2.72, "mean_born_charge_e": 5.19, "shift_against_O_pm_per_MV_per_cm": 0.49}, "Zr": {"coordination": 6.3, "bond_A": 2.129, "bader_charge_e": 2.69, "mean_born_charge_e": 5.27, "shift_against_O_pm_per_MV_per_cm": 0.51}, "O": {"coordination": 3.2, "bond_A": 2.125, "bader_charge_e": -1.36, "mean_born_charge_e": -2.62}}, "mean_stress_in_the_plane_GPa": 0.2, "vacancies'_and_guest_anions'_sites": [{"what": "anion vacancy", "bonded_sites": ["Ca", "Hf", "Zr"], "nearest_dopant_A": 2.1}], "effective_polar_frequency_per_cm": 287, "ions'_part_of_the_permittivity_33": {"linear": 12.5, "between fields of ±1 MV/cm": 12.5}}}}, "changes": {"from": "Hf0.5Zr0.5O2 with Ca on 3.12% of the cation sites and compensating vacancies on 1.56% of the O sites, as a (111) film at 0% biaxial strain", "the polar phase's static permittivity normal to the film": {"r²SCAN+rVV10": 0.0, "r²SCAN": 0.1, "PBEsol": 0.1, "LDA": 0.1, "methods_agree_on_the_sign": "too close to tell"}, "the polar phase's e33, in C/m²": {"r²SCAN+rVV10": -0.21, "r²SCAN": -0.15, "PBEsol": -0.18, "LDA": -0.24, "methods_agree_on_the_sign": "yes"}, "the polar phase's d33 with its plane clamped, in pm/V": {"r²SCAN+rVV10": -0.74, "r²SCAN": -0.73, "PBEsol": -0.75, "LDA": -0.81, "methods_agree_on_the_sign": "yes"}, "the tetragonal phase's static permittivity normal to the film, with its fourfold axis at about 55° to the film's normal": {"r²SCAN+rVV10": -39.9, "r²SCAN": -65.1, "PBEsol": -47.1, "LDA": -16.9, "methods_agree_on_the_sign": "yes"}, "the monoclinic phase's static permittivity normal to the film, with its long axis (when stress-free) at about 55° to the film's normal, its twofold axis at about 55° to the film's normal and the normal within its acute angle": {"r²SCAN+rVV10": -0.9, "r²SCAN": -0.6, "PBEsol": -0.5, "methods_agree_on_the_sign": "yes", "note": "In at least one method the other case's monoclinic cell is far from its pure phase."}}, "r²SCAN+rVV10_structure_of_the_polar_phase": {"cell_A": [[10.457, 0.072, 0.069], [0.056, 10.061, 0.069], [0.056, 0.072, 10.135]], "fractional_positions": {"Ca": "0.9884 0.9928 0.9926", "Hf": "0.9825 0.9907 0.5016; 0.0148 0.7597 0.2505; 0.9822 0.4952 0.5026; 0.0145 0.2578 0.7464; 0.7331 0.7597 0.5001; 0.7299 0.2573 0.4999; 0.5171 0.7580 0.7508; 0.5161 0.7595 0.2515; 0.4889 0.4957 0.9983; 0.4837 0.4929 0.4979; 0.5176 0.2587 0.7490; 0.2629 0.9867 0.2527; 0.2327 0.7584 0.0011; 0.2317 0.7593 0.5004; 0.2518 0.2628 0.9888", "Zr": "0.0140 0.7583 0.7525; 0.9867 0.4871 0.9983; 0.0107 0.2652 0.2685; 0.7660 0.9896 0.7483; 0.7676 0.9889 0.2484; 0.7367 0.7604 0.0021; 0.7647 0.4894 0.7510; 0.7646 0.4929 0.2484; 0.7332 0.2556 0.0010; 0.4825 0.9902 0.0009; 0.4827 0.9898 0.5013; 0.5151 0.2575 0.2510; 0.2618 0.9861 0.7545; 0.2651 0.4938 0.7457; 0.2648 0.4927 0.2459; 0.2359 0.2573 0.4982", "O": "0.8645 0.8497 0.8704; 0.8813 0.8518 0.6221; 0.8689 0.8549 0.3775; 0.8751 0.8411 0.1302; 0.9348 0.5831 0.8176; 0.8156 0.5899 0.5692; 0.9333 0.5881 0.3201; 0.8154 0.5823 0.0639; 0.8698 0.3484 0.8753; 0.8812 0.3537 0.6239; 0.8649 0.3565 0.3794; 0.8890 0.3504 0.1273; 0.9281 0.0895 0.7933; 0.8113 0.0852 0.5577; 0.9380 0.0867 0.3144; 0.8166 0.0958 0.0767; 0.6143 0.8940 0.8753; 0.6309 0.8920 0.6245; 0.6160 0.8927 0.3751; 0.6301 0.8962 0.1257; 0.6825 0.6587 0.8187; 0.5651 0.6592 0.5680; 0.6837 0.6607 0.3200; 0.5662 0.6599 0.0726; 0.6166 0.3942 0.8732; 0.6317 0.3936 0.6240; 0.6156 0.3944 0.3746; 0.6348 0.3934 0.1241; 0.6788 0.1581 0.8205; 0.5637 0.1585 0.5713; 0.6828 0.1604 0.3207; 0.5599 0.1596 0.0689; 0.3692 0.8524 0.8769; 0.3801 0.8523 0.6269; 0.3670 0.8523 0.3766; 0.3826 0.8541 0.1262; 0.4343 0.5900 0.8178; 0.3166 0.5896 0.5663; 0.4327 0.5881 0.3154; 0.3161 0.5854 0.0653; 0.3728 0.3583 0.8691; 0.3846 0.3536 0.6207; 0.3654 0.3564 0.3707; 0.3881 0.3565 0.1192; 0.4231 0.0960 0.8247; 0.3134 0.0887 0.5736; 0.4299 0.0881 0.3201; 0.3003 0.0886 0.0727; 0.1244 0.8818 0.8706; 0.1300 0.8953 0.6238; 0.1160 0.8938 0.3768; 0.1372 0.8854 0.1309; 0.1820 0.6534 0.8244; 0.0675 0.6582 0.5712; 0.1846 0.6594 0.3225; 0.0706 0.6473 0.0781; 0.1221 0.3901 0.8737; 0.1329 0.3924 0.6237; 0.1159 0.3994 0.3754; 0.1334 0.3586 0.1217; 0.1682 0.1494 0.8411; 0.0641 0.1625 0.5637; 0.1804 0.1584 0.3174"}}, "notes_on_the_results": {"doubts": ["In every method the tetragonal cell has distorted with the cell's own period, and only 37 to 41% of the Hf and Zr that could have eight bonds keep them. That can halve its permittivity.", "In every method the monoclinic cell lies 34 to 41% of the way from the pure phase to the tetragonal phase, so its permittivity can be far from an undistorted one's."]}, "run_times": ["one phase's search with PET-MAD, and its r²SCAN+rVV10 relaxations in our DFT code, 3 runs (95 atoms): 472 to 673 s each on 4 vCPUs (AMD EPYC).", "one phase's search with PET-MAD, and its r²SCAN+rVV10 relaxations in our DFT code, 3 runs (95 atoms): 590 to 1,316 s each on 8 vCPUs (AMD EPYC).", "one phase's r²SCAN+rVV10 relaxations in our DFT code as a clamped film, with starts and steps from PET-MAD, 3 runs (95 atoms): 163 to 414 s each on 8 vCPUs (AMD EPYC).", "r²SCAN+rVV10 relaxations and responses to fields and strains, for 3 phases, in our DFT code (95 atoms): 4,181 s on 16 vCPUs (AMD EPYC).", "the phases relaxed again in r²SCAN, in our DFT code, with steps from PET-MAD (95 atoms): 268 s on 8 vCPUs (AMD EPYC).", "r²SCAN relaxations and responses to fields and strains, for 3 phases, in our DFT code (95 atoms): 1,849 s on 16 vCPUs (AMD EPYC).", "the phases relaxed again in PBEsol, in our DFT code, with steps from PET-MAD (95 atoms): 214 s on 8 vCPUs (AMD EPYC).", "PBEsol relaxations and responses to fields and strains, for 3 phases, in our DFT code (95 atoms): 1,442 s on 16 vCPUs (Intel Xeon).", "the phases relaxed again in LDA, in our DFT code, with steps from PET-MAD (95 atoms): 325 s on 8 vCPUs (AMD EPYC).", "LDA relaxations and responses to fields and strains, for 2 phases, in our DFT code (95 atoms): 1,070 s on 16 vCPUs (AMD EPYC).", "HSE06 single points in our DFT code, with a search for lower electronic states (95 atoms): 26 s on one H200."]}